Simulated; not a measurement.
{"material": "amorphous C₅₈H₃₂B₁₀ at 2.536 g/cm³", "nominal_atomic_percent": {"B": 10.0, "C": 58.0, "H": 32.0}, "how_its_cells_were_made": "Learned potentials (NEPs) cooled 6 melts of about 129 atoms (starting temperature 4000 K) at 35 to 560 K/ps, at the stated density. Of several coolings of each, the amorphous one of lowest energy was annealed by the learned potential PET-MAD. The amorphous ones were 6 from NEP89. VASP, in r²SCAN+rVV10 without spin, then relaxed each glass's atoms at 0 K. Springs hindered gas molecules from forming while it was hot. The density is an input. So fast a quench leaves far more dangling bonds than a real film has, and the composition may really crystallise or unmix.", "cell": "Number 4 of 6. One cell's values scatter about the glass's.", "atoms_in_the_cell": {"B": 13, "C": 75, "H": 41}, "structure": {"method": "A learned potential's quench, last relaxed in r²SCAN+rVV10 by our DFT code.", "cubic_cell_side_angstrom": 8.917, "positions_angstrom": {"B": [[3.29, 2.71, 4.26], [1.68, 2.05, 8.46], [5.61, 4.36, 8.68], [7.08, 7.91, 2.86], [8.8, 3.75, 7.38], [6.91, 5.95, 8.18], [0.33, 1.31, 6.88], [7.78, 6.88, 4.94], [8.17, 7.1, 7.3], [1.57, 6.6, 3.06], [4.43, 7.5, 8.25], [3.39, 1.28, 8.6], [2.8, 4.55, 4.35]], "C": [[4.58, 4.55, 0.84], [3.73, 1.32, 3.74], [4.71, 1.31, 2.59], [1.51, 6.4, 1.57], [5.79, 7.45, 3.45], [3.26, 3.81, 0.91], [0.03, 0.78, 0.39], [6.44, 8.83, 6.68], [4.23, 4.11, 6.59], [6.58, 1.74, 4.44], [7.06, 4.59, 0.16], [6.61, 5.79, 5.11], [7.45, 8.48, 7.75], [3.43, 0.08, 0.86], [0.7, 1.94, 0.82], [7.06, 2.02, 2.01], [0.96, 0.59, 5.59], [8.15, 0.88, 8.07], [6.36, 5.05, 2.62], [7.66, 2.65, 5.03], [7.65, 7.77, 1.37], [7.86, 8.19, 4.15], [1.47, 1.93, 2.08], [6.0, 2.04, 3.06], [0.85, 7.27, 0.55], [3.14, 6.56, 4.87], [5.72, 6.89, 8.82], [1.91, 7.46, 8.45], [1.89, 3.15, 4.1], [7.36, 5.81, 6.49], [3.29, 5.21, 0.4], [4.04, 1.13, 7.15], [1.01, 2.9, 3.08], [8.67, 5.02, 6.5], [5.5, 3.66, 7.31], [2.18, 7.62, 5.05], [3.21, 7.6, 0.25], [0.27, 8.78, 4.35], [2.95, 3.85, 7.41], [3.61, 0.13, 6.17], [0.1, 8.44, 1.14], [4.65, 8.9, 1.8], [7.91, 3.42, 8.59], [2.62, 5.15, 8.04], [3.99, 3.89, 5.08], [6.78, 4.71, 4.07], [3.02, 6.41, 1.21], [5.46, 1.59, 5.41], [7.15, 4.53, 1.64], [3.02, 2.88, 8.69], [5.63, 7.64, 6.2], [8.08, 3.93, 4.32], [8.71, 3.43, 3.1], [1.07, 7.49, 4.16], [4.41, 0.65, 4.91], [1.55, 4.07, 5.18], [2.86, 5.89, 3.57], [3.88, 6.29, 2.45], [7.93, 3.29, 1.93], [4.28, 7.82, 6.76], [5.56, 1.15, 6.84], [7.01, 7.6, 8.9], [1.78, 6.15, 7.75], [0.9, 2.68, 7.19], [5.97, 2.23, 7.74], [0.22, 4.76, 5.09], [4.51, 7.69, 2.77], [0.11, 6.11, 4.33], [2.22, 8.73, 5.77], [8.87, 3.21, 0.77], [7.34, 2.18, 8.14], [1.98, 3.28, 6.42], [4.89, 5.12, 2.23], [0.56, 6.23, 6.98], [5.91, 6.98, 4.85]], "H": [[1.17, 5.38, 1.45], [4.42, 5.19, 6.65], [5.04, 2.56, 5.45], [6.58, 1.78, 1.07], [3.82, 2.09, 6.73], [8.71, 5.85, 3.3], [2.53, 2.46, 6.0], [1.31, 1.5, 5.1], [0.09, 6.66, 0.1], [2.86, 0.74, 3.48], [3.76, 8.06, 3.45], [4.95, 8.74, 4.52], [5.92, 6.83, 6.81], [1.43, 0.96, 2.54], [6.08, 3.96, 4.4], [7.74, 1.2, 2.23], [2.51, 2.05, 1.9], [4.36, 2.02, 1.84], [5.44, 2.02, 8.7], [3.71, 6.9, 6.67], [2.12, 0.9, 8.13], [2.92, 3.67, 1.92], [6.31, 4.03, 6.7], [2.58, 0.2, 1.52], [8.56, 2.08, 5.14], [7.13, 0.19, 5.89], [5.55, 8.82, 1.2], [1.68, 8.22, 7.71], [7.94, 6.73, 1.62], [4.88, 4.24, 4.62], [0.43, 0.58, 3.57], [5.57, 6.52, 0.9], [4.49, 4.36, 2.9], [7.06, 0.77, 4.3], [0.86, 6.74, 6.08], [0.55, 8.65, 2.1], [5.61, 3.05, 3.07], [7.33, 2.92, 6.03], [0.66, 4.04, 0.82], [4.19, 6.8, 4.9], [2.99, 5.88, 5.71]]}}, "density": {"method": "It's an input.", "g_per_cm3": 2.54}, "pressure": {"method": "The static pressure at that density, in r²SCAN+rVV10 by our DFT code.", "known_error": "It was within 1.5 GPa of VASP's in 19 films. It depends on the quench, and isn't a prediction of a deposited film's stress.", "caution": "Some of these results are doubtful; see the notes after them.", "gpa": 23.2, "notes_on_the_results": {"caution": ["At this density the quenched network is strongly compressed, so the values below aren't those of a film that is free of stress."]}}, "thermal_conductivity": {"method": "Calculated by the harmonic theory of Allen and Feldman, in r²SCAN+rVV10 without spin, by our plane-wave PAW DFT code. That relaxed the cell's atoms again at its volume, to 0.003 eV/Å, and found its force constants by perturbation theory, at 500 eV and the k-point (¼, ¼, ¼). They were interpolated to 4×4×4 wavevectors. The long-ranged forces of the Born charges are left out in this cell, where the filled and empty levels at that k-point, which may be a defect's, lie within 0.5 eV, and the levels there are smeared by 0.05 eV. A mode's diffusivity sums its couplings to the others by the heat flux, and we gave that sum's delta function a Gaussian's standard deviation of 2.7 meV, which is four spacings of the lower half of the modes. The modes have Bose–Einstein statistics, and the structure is frozen at every temperature. Anharmonicity, the long free paths of sound waves, any electrons' heat and a film's interfaces are left out.", "known_error": "It failed its check, and can read far too low. For 17 films of silicon nitride, silicon and carbon at room temperature, it gave a median 0.7 of the measured value, and 0.4 to 1.0 for eight in ten. It told them apart no better than one constant does. Hydrogenated silicon came out at a third of the measured value, and a bulk diamond-like carbon at under a tenth. Three carbon films read 0.8 to 1.5 at room temperature, and 0.4 to 0.9 at 100 K.", "cautions": ["Some of these results are doubtful; see the notes after them."], "at_300_k_w_per_m_k": 1.69, "along_x_y_and_z_at_300_k_w_per_m_k": [1.65, 1.51, 1.9], "by_temperature_w_per_m_k": {"100 K": 0.431, "150 K": 0.788, "200 K": 1.13, "250 K": 1.43, "300 K": 1.69, "400 K": 2.07, "500 K": 2.33, "600 K": 2.5}, "notes_on_the_results": {"cautions": ["In this cell, halving or doubling the Gaussian changes the value at 300 K by 12%.", "In this cell, halving or doubling the Gaussian changes the value at 100 K by 35%."]}}, "run_times": ["r²SCAN+rVV10 relaxation, perturbation theory and Allen–Feldman sums in our DFT code (129 atoms): 383 s on 16 vCPUs (AMD EPYC)."]}